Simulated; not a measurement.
{"formula": "La3Ir2Ga4", "space_group": "C2/m", "property": "electric field gradients and quadrupole couplings", "method": {"name": "r²SCAN", "program": "dft", "known_error": "These runs use's own PAW data, which differ from the ground state's."}, "notes": ["The gradients are for atoms at rest. Vzz is the tensor's principal value of largest size. A coupling is the size of eQVzz/h, for the isotope's tabulated quadrupole moment Q (Stone, IAEA, INDC(NDS)-0833, 2021). A site's number counts its element's sites in the structure's order.", "Spin–orbit coupling is left out, which can move the gradients at and beside Ir. In our tests it moved some heavy elements' by next to nothing, and Bi's in Bi₂Se₃ by over half."], "caution": "Some of these results are doubtful; see the notes after them.", "structure": {"cell": {"a": 10.766, "b": 4.572, "c": 8.424, "beta": 103.03}, "sites": [["La", "2a", 0, 0, 0], ["La", "4i", 0.3877, 0, 0.2997], ["Ir", "4i", 0.3118, 0, 0.6316], ["Ga", "4i", 0.1075, 0, 0.4113], ["Ga", "4i", 0.2819, 0, 0.9159]], "relaxed_in": "r²SCAN", "starting_structure": "a calculated one from the Alexandria database"}, "values": {"sites": {"La1": {"Vzz_1e21_V_per_m2": 8.48, "asymmetry": 0.44, "isotope": "139La", "quadrupole_coupling_size_MHz": 42.3, "highest_NQR_line_MHz": 8.87}, "La2": {"Vzz_1e21_V_per_m2": 4.55, "asymmetry": 0.53, "isotope": "139La", "quadrupole_coupling_size_MHz": 22.6, "highest_NQR_line_MHz": 4.71}, "Ir": {"Vzz_1e21_V_per_m2": 11.6, "asymmetry": 0.38, "Vzz_axis": "at 81° to its shortest bond (to Ga)", "isotope": "191Ir", "quadrupole_coupling_size_MHz": 229, "highest_NQR_line_MHz": 117}, "Ga1": {"Vzz_1e21_V_per_m2": -7.58, "asymmetry": 0.98, "isotope": "69Ga", "quadrupole_coupling_size_MHz": 31.3, "highest_NQR_line_MHz": 18.0}, "Ga2": {"Vzz_1e21_V_per_m2": -5.78, "asymmetry": 0.95, "isotope": "69Ga", "quadrupole_coupling_size_MHz": 23.9, "highest_NQR_line_MHz": 13.6}}}, "ground_state": {"method": "r²SCAN", "program": "dft", "energy_above_hull_meV_per_atom": 75, "magnetic_order": "none"}, "notes_on_the_results": {"notes": ["By Löwdin's projections in the DFT code, Ir's d orbitals hold 8.06 electrons, and dxy + dx²−y² − (dxz + dyz)/2 − dz² is +0.01, with z along the axis of Vzz. These counts move charge from anions to cations, so they compare only between sites with like neighbours, and to about 0.03 electron. A positive imbalance makes Vzz more positive, but uneven p orbitals, which aren't counted, often outweigh it.", "The gradient at Ir is less sure than the known error says.", "At La1, La2, Ga1 and Ga2, a coarser mesh of k-points may change the gradient by up to a quarter, or by 0.04 × 10²¹ V/m² where it is small.", "Where the asymmetry is near 1, Vzz's sign and axis say little."]}, "run_times": {"this_property": ["r²SCAN single point with electric field gradients (9 atoms, 1,920 k-points): 88 s on 16 vCPUs (Intel Xeon).", "r²SCAN single point with electric field gradients on a coarser k-mesh as a check (9 atoms, 960 k-points): 73 s on 4 vCPUs (Intel Xeon).", "r²SCAN single point (9 atoms, 480 k-points): 22 s on 16 vCPUs (Intel Xeon).", "Together these used 34 vCPU-minutes."]}}